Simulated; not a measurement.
{"formula": "LiScPdSn", "space_group": "F-43m", "property": "band gap", "method": {"name": "HSE06, without phonons or spin–orbit coupling, but for the values that name the coupling", "program": "dft", "known_error": "In our tests on nine compounds of Pd, Pt or Ir without moments, none an oxide, fluoride or chloride, HSE06 missed the measured gap by 0.3 eV on average, either way."}, "notes": ["HSE06's band edges were sought on its k-mesh, at points where the ground state's bands lie at or near their edges, and where its own levels pointed to a narrower gap. So a place that symmetry doesn't fix is usually taken from those bands, and is only rough.", "The change that spin–orbit coupling makes to the gap is from HSE06 made self-consistent with it.", "Coordinates of k are in the reciprocal axes of the conventional cell."], "structure": {"cell": {"a": 6.494}, "sites": [["Li", "4a", 0, 0, 0], ["Sc", "4c", 0.25, 0.25, 0.25], ["Pd", "4b", 0.5, 0.5, 0.5], ["Sn", "4d", 0.75, 0.75, 0.75]], "relaxed_in": "r²SCAN", "starting_structure": "a calculated one from the Open Quantum Materials Database"}, "values": {"band_gap_eV": 0.6, "gap_type": "indirect", "valence_top_at": "near k = (0.23, 0.23, 0)", "conduction_bottom_at": "near k = (0.67, 0, 0)", "least_direct_gap_eV": 1.17, "least_direct_gap_at": "near k = (0.25, 0.25, 0)", "band_gap_with_spin_orbit_eV": 0.6, "least_direct_gap_with_spin_orbit_eV": 1.13}, "ground_state": {"method": "r²SCAN", "program": "dft", "energy_above_hull_meV_per_atom": 0, "band_gap_eV": 0.48, "band_gap_with_spin_orbit_eV": 0.49, "magnetic_order": "none"}, "run_times": {"this_property": ["HSE06 single point with band energies, 3 runs (4 atoms): from 8 s (4×4×4 k-mesh, bands at 3 k-points) to 19 s (6×6×6 k-mesh, bands at 2 k-points) on 16 vCPUs, summing to 37 s.", "HSE06+SOC single point with band energies (4 atoms, 4×4×4 k-mesh, bands at 3 k-points): 21 s on 16 vCPUs (AMD EPYC).", "Together these used 15 vCPU-minutes."]}}